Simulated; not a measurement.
{"material": "amorphous SiO₂/largely crystalline HfO₂ with an oxide layer of Pr", "family": "dipole layers between amorphous silica and largely crystalline hafnia", "design": {"dopant": "Pr", "codopant": null, "share": 50}, "added_cations_1e14_per_cm2": {"Pr": 7.26}, "method": "Learned potentials made this structure. NEP89 quenched the two films, and PET-MAD relaxed them, and then, with every mass set to 25 u, melted the middle of the stack at 5000 K, held it at 3200 K for 4.5 ps, cooled it to 1400 K in 9 ps and then to 100 K, and relaxed it. r²SCAN in our DFT code at 500 eV (PAW, Γ point, dipole correction) then relaxed it for up to 12 steps, towards 0.12 eV/Å. Atoms tagged 0 stayed where the potentials put them, and those tagged 2 moved as one body. The undoped stacks' and crystalline oxides' values were calculated beforehand in our DFT code, with the same PAW files. A threshold shift is the vacuum step of a blank, which is the same stack with a layer of HfO₂, less this stack's. The learned potential is poor for open 4f shells, so it melted La in place of Pr, and only the DFT relaxation tells the two apart. There Pr is trivalent, with its 4f electrons held in the core, so their levels are left out of the gap.", "check_against_measurements": "This method missed its check: for six elements, differences between mean shifts were 0.32 V off, where 0.25 was allowed and predicting no change gives 0.44. That supports a large change's direction, and not its size. The other quantities are unchecked. No measured shift was compared for Pr.", "limits": "There is no silicon channel, gate metal or fixed charge, and the layer was put at the interface by hand. The potentials have no explicit long-range electrostatics. PET-MAD's energies favour large dipoles more than r²SCAN's do, so it probably exaggerates differences between layers. The slab's free faces can set its gap. The melt's height is fixed by an assumed volume for each oxide, which the added thickness mostly repeats.", "note": "This is one small glass. Its step scatters from glass to glass by 0.6 to 1.2 V, depending on the layer, so only the mean of many is a prediction. A state's shares are as our DFT code divides it among the atoms, and another division would give other shares.", "caution": "Some of these results are doubtful; see the notes after them.", "zero_of_the_shifts": "The blank only adds HfO₂ to HfO₂, which should shift nothing, yet its vacuum step lies 0.26 ± 0.05 V from that of the stack with no layer, for an unknown cause. So the zero of these shifts is unsure by about that much, and those from the blank were mostly more negative than the measured ones.", "threshold_shift_of_all_cells_V": {"mean": -0.682, "standard_error": 0.071, "cells": 128, "mean_from_the_stack_with_no_layer": -0.417}, "r2SCAN": {"vacuum_step_hafnia_less_silica_eV": 0.018, "slab_gap_eV": 3.903, "highest_filled_state_shares": {"O": 0.95, "Si": 0.0, "Hf": 0.05, "Pr": 0.0}, "lowest_empty_state_shares": {"O": 0.62, "Si": 0.11, "Hf": 0.07, "Pr": 0.2}, "threshold_shift_V": -0.565, "largest_force_left_eV_per_angstrom": 0.108, "dopants": {"Pr": {"effective_coordination_number": 5.25, "oxygen_bond_angstrom": 2.42, "share_of_its_oxygens_on_Si": 0.47, "share_of_its_oxygens_on_Hf": 0.68}}, "Si_O_Si_bridges": 39, "oxygens_on_one_Si": 18, "O_O_bonds": 0}, "structure_from_the_learned_potentials": {"cell_angstrom": [10.5, 10.5, 30.0], "elements": "O O Si Si O O O O O Si O O O Si Si Si O O Si O Si O O Si O Si O Si O O O O O O O Si Si O Si O Si Si Si O O O Si Si O Si O O O O Si O O Si O O O O O O Si O O O O O Si O Hf O O O O Hf Hf Hf O O O O O Hf O Hf O Hf O O O O Hf Hf O O Hf O O O Hf Hf Hf O O O O Hf O O Hf O O Hf Hf O O O O O O O O Hf O Hf O O O O Hf O O O Hf Hf O Hf O O Hf O O O Pr O O Pr O O O O Pr Pr O Pr O Pr O O Pr Pr", "tags": "01011100010100111110101100111011011000000010000101000001101110110101001122121222111121212111222212121112122211222112112212211112111212212221121211111111111111111111", "positions_angstrom": [[4.548, 9.423, 6.441], [9.798, 3.38, 9.574], [1.286, 8.733, 9.05], [0.638, 2.515, 9.892], [1.899, 10.342, 12.798], [3.308, 1.092, 10.804], [8.358, 1.677, 8.611], [8.595, 7.397, 7.904], [8.01, 4.345, 7.716], [4.126, 6.501, 10.448], [7.079, 8.586, 5.951], [0.639, 1.458, 11.132], [4.397, 6.359, 8.828], [4.321, 5.8, 7.331], [5.988, 0.254, 14.877], [1.913, 0.408, 11.313], [8.402, 6.293, 12.26], [3.528, 7.273, 16.834], [3.329, 6.316, 15.556], [0.946, 1.65, 8.593], [9.365, 7.204, 9.277], [2.76, 8.645, 8.362], [5.87, 1.158, 9.815], [5.936, 4.221, 11.557], [8.089, 6.135, 5.725], [7.242, 4.876, 6.371], [8.159, 4.231, 17.204], [4.424, 1.915, 9.93], [6.213, 0.29, 16.528], [6.336, 0.711, 5.469], [4.073, 7.885, 11.248], [1.518, 9.543, 10.426], [6.229, 2.314, 7.508], [2.499, 1.891, 16.312], [2.575, 5.92, 10.914], [0.662, 1.818, 6.982], [0.393, 9.435, 6.375], [3.767, 2.085, 8.443], [6.037, 2.273, 5.911], [2.039, 2.406, 6.406], [8.977, 3.139, 8.18], [6.831, 1.205, 8.509], [8.77, 7.889, 11.996], [0.237, 0.528, 6.076], [6.647, 10.227, 7.888], [4.456, 2.57, 5.77], [3.451, 2.866, 7.025], [8.902, 5.09, 11.241], [1.895, 8.942, 5.933], [1.647, 4.628, 11.406], [9.952, 2.892, 6.897], [6.951, 3.549, 5.399], [3.434, 4.455, 7.307], [9.718, 8.455, 5.782], [8.378, 7.651, 6.317], [5.609, 4.16, 13.112], [1.787, 3.606, 10.151], [3.227, 8.516, 6.788], [7.592, 4.072, 11.283], [0.001, 4.864, 11.668], [0.254, 1.74, 18.039], [3.613, 6.975, 6.461], [0.012, 2.924, 15.772], [4.91, 3.278, 10.686], [6.135, 9.835, 6.39], [8.955, 5.744, 9.776], [0.512, 7.299, 9.226], [4.66, 5.32, 15.389], [0.296, 9.447, 7.988], [5.799, 5.492, 6.765], [0.867, 1.736, 16.507], [8.825, 8.235, 10.393], [1.544, 0.2, 23.071], [5.379, 8.954, 22.592], [3.77, 6.098, 19.559], [0.176, 0.204, 24.544], [1.055, 7.232, 20.852], [9.381, 1.95, 24.172], [1.543, 7.2, 23.07], [9.381, 8.948, 24.174], [4.28, 0.309, 18.384], [2.503, 2.212, 19.201], [6.199, 8.315, 18.276], [8.985, 5.763, 19.635], [5.424, 7.203, 24.55], [7.671, 7.269, 19.252], [8.236, 0.2, 24.6], [5.353, 5.365, 20.559], [2.656, 1.95, 22.788], [0.269, 5.355, 20.436], [6.443, 5.394, 18.737], [6.095, 2.939, 16.105], [0.176, 7.203, 24.545], [8.236, 3.7, 24.598], [4.128, 8.949, 24.175], [6.792, 7.2, 23.076], [8.772, 9.075, 15.319], [0.128, 5.456, 22.587], [4.472, 1.636, 16.939], [7.904, 1.95, 22.788], [1.164, 5.116, 18.603], [1.648, 0.18, 20.901], [10.236, 8.965, 16.895], [1.543, 3.7, 23.071], [7.936, 0.151, 19.561], [8.235, 7.199, 24.601], [5.424, 0.202, 24.549], [7.905, 5.451, 22.787], [2.268, 4.059, 12.738], [7.986, 3.877, 19.329], [7.906, 8.949, 22.788], [5.424, 3.702, 24.55], [4.128, 5.45, 24.176], [9.725, 3.426, 20.129], [9.706, 0.509, 20.315], [4.129, 1.949, 24.177], [7.153, 8.629, 16.481], [6.82, 3.901, 20.925], [0.129, 8.954, 22.588], [5.378, 5.455, 22.593], [1.54, 3.811, 20.924], [0.176, 3.701, 24.543], [2.983, 3.701, 24.598], [8.777, 7.508, 17.472], [4.594, 1.094, 14.801], [0.669, 1.957, 20.053], [7.544, 1.988, 18.758], [6.793, 0.199, 23.077], [6.483, 0.228, 20.87], [8.434, 10.082, 17.657], [6.54, 7.032, 20.914], [2.984, 0.2, 24.599], [2.962, 4.158, 19.059], [0.128, 1.955, 22.586], [2.657, 8.95, 22.784], [0.589, 7.529, 15.923], [9.38, 5.45, 24.173], [6.792, 3.7, 23.076], [5.377, 1.955, 22.592], [6.146, 4.832, 16.752], [0.984, 8.987, 18.555], [2.983, 7.2, 24.598], [0.266, 9.133, 20.43], [2.656, 5.45, 22.786], [6.798, 6.66, 15.801], [8.798, 8.692, 20.058], [3.686, 8.35, 18.669], [7.633, 8.72, 12.719], [7.352, 0.881, 14.241], [8.236, 1.887, 16.474], [2.154, 5.207, 15.558], [4.342, 3.663, 17.654], [5.442, 5.74, 11.113], [10.215, 8.299, 12.6], [3.669, 3.398, 14.305], [5.92, 7.052, 13.579], [3.504, 7.181, 14.168], [10.496, 5.428, 16.561], [4.257, 3.66, 20.511], [4.258, 1.3, 20.598], [0.273, 0.299, 15.872], [5.892, 9.113, 14.759], [9.423, 10.317, 13.675], [2.087, 8.011, 12.604]]}, "structure_after_r2SCAN": {"cell_angstrom": [10.5, 10.5, 30.0], "elements": "O O Si Si O O O O O Si O O O Si Si Si O O Si O Si O O Si O Si O Si O O O O O O O Si Si O Si O Si Si Si O O O Si Si O Si O O O O Si O O Si O O O O O O Si O O O O O Si O Hf O O O O Hf Hf Hf O O O O O Hf O Hf O Hf O O O O Hf Hf O O Hf O O O Hf Hf Hf O O O O Hf O O Hf O O Hf Hf O O O O O O O O Hf O Hf O O O O Hf O O O Hf Hf O Hf O O Hf O O O Pr O O Pr O O O O Pr Pr O Pr O Pr O O Pr Pr", "tags": "01011100010100111110101100111011011000000010000101000001101110110101001122121222111121212111222212121112122211222112112212211112111212212221121211111111111111111111", "positions_angstrom": [[4.548, 9.423, 6.441], [9.812, 3.397, 9.554], [1.286, 8.733, 9.05], [0.656, 2.553, 9.89], [1.965, 10.434, 12.765], [3.362, 1.177, 10.807], [8.358, 1.677, 8.611], [8.595, 7.397, 7.904], [8.01, 4.345, 7.716], [4.097, 6.56, 10.461], [7.079, 8.586, 5.951], [0.666, 1.473, 11.131], [4.397, 6.359, 8.828], [4.321, 5.8, 7.331], [6.871, 0.867, 14.979], [1.985, 0.44, 11.249], [8.51, 6.526, 12.308], [4.478, 7.739, 16.892], [4.233, 6.811, 15.614], [0.946, 1.65, 8.593], [9.38, 7.233, 9.276], [2.76, 8.645, 8.362], [5.886, 1.174, 9.821], [5.905, 4.315, 11.554], [8.089, 6.135, 5.725], [7.242, 4.876, 6.371], [9.221, 4.866, 17.225], [4.471, 1.991, 9.914], [7.308, 0.908, 16.584], [6.336, 0.711, 5.469], [3.97, 8.014, 11.103], [1.533, 9.627, 10.369], [6.229, 2.314, 7.508], [3.5, 2.556, 16.559], [2.587, 5.95, 11.024], [0.662, 1.818, 6.982], [0.393, 9.435, 6.375], [3.767, 2.085, 8.443], [6.037, 2.273, 5.911], [2.039, 2.406, 6.406], [8.977, 3.139, 8.18], [6.831, 1.205, 8.509], [9.125, 8.041, 11.971], [0.237, 0.528, 6.076], [6.647, 10.227, 7.888], [4.456, 2.57, 5.77], [3.451, 2.866, 7.025], [8.902, 5.224, 11.33], [1.895, 8.942, 5.933], [1.644, 4.67, 11.514], [9.952, 2.892, 6.897], [6.951, 3.549, 5.399], [3.434, 4.455, 7.307], [9.718, 8.455, 5.782], [8.378, 7.651, 6.317], [5.546, 3.975, 13.04], [1.777, 3.645, 10.239], [3.227, 8.516, 6.788], [7.587, 4.251, 11.385], [-0.025, 4.892, 11.727], [1.283, 2.447, 18.302], [3.613, 6.975, 6.461], [1.114, 3.634, 16.01], [4.991, 3.405, 10.51], [6.135, 9.835, 6.39], [8.938, 5.809, 9.833], [0.512, 7.299, 9.226], [5.551, 5.809, 15.389], [0.296, 9.447, 7.988], [5.799, 5.492, 6.765], [1.874, 2.412, 16.786], [8.96, 8.339, 10.374], [2.767, 0.917, 23.156], [6.602, 9.671, 22.677], [4.936, 6.812, 19.695], [1.399, 0.921, 24.629], [2.231, 7.939, 20.932], [10.604, 2.666, 24.256], [2.767, 7.917, 23.155], [10.604, 9.665, 24.259], [5.412, 0.978, 18.522], [3.611, 2.925, 19.357], [7.252, 8.927, 18.36], [10.182, 6.439, 19.511], [6.647, 7.92, 24.635], [8.802, 7.931, 19.299], [9.459, 0.916, 24.685], [6.541, 6.048, 20.653], [3.879, 2.667, 22.872], [1.386, 6.072, 20.525], [7.569, 6.038, 18.804], [7.174, 3.502, 16.278], [1.4, 7.92, 24.63], [9.459, 4.417, 24.683], [5.352, 9.666, 24.26], [8.016, 7.917, 23.161], [9.732, 9.812, 15.357], [1.352, 6.173, 22.672], [5.537, 2.312, 17.071], [9.127, 2.667, 22.873], [2.302, 5.84, 18.707], [2.849, 0.856, 20.982], [11.288, 9.633, 16.872], [2.767, 4.417, 23.156], [9.121, 0.828, 19.667], [9.458, 7.916, 24.686], [6.648, 0.919, 24.634], [9.128, 6.168, 22.872], [2.226, 4.124, 12.876], [9.147, 4.533, 19.375], [9.13, 9.666, 22.873], [6.648, 4.419, 24.635], [5.351, 6.166, 24.261], [10.853, 4.161, 20.313], [10.859, 1.171, 20.502], [5.352, 2.666, 24.262], [8.164, 9.293, 16.566], [8.028, 4.609, 21.0], [1.353, 9.671, 22.673], [6.601, 6.172, 22.678], [2.711, 4.575, 21.021], [1.399, 4.418, 24.628], [4.207, 4.418, 24.683], [9.812, 8.166, 17.447], [5.458, 1.674, 15.05], [1.8, 2.667, 20.272], [8.747, 2.647, 18.828], [8.017, 0.916, 23.162], [7.666, 0.948, 20.948], [9.499, 10.717, 17.742], [7.779, 7.691, 20.997], [4.207, 0.917, 24.684], [4.076, 4.87, 19.226], [1.352, 2.672, 22.67], [3.88, 9.667, 22.869], [1.518, 8.194, 15.768], [10.603, 6.167, 24.258], [8.015, 4.417, 23.161], [6.601, 2.672, 22.677], [7.111, 5.404, 16.846], [2.052, 9.603, 18.563], [4.206, 7.917, 24.682], [1.432, 9.815, 20.487], [3.879, 6.167, 22.871], [7.693, 7.274, 15.902], [9.972, 9.341, 20.088], [4.754, 8.959, 18.68], [8.18, 9.089, 12.718], [8.153, 1.452, 14.164], [9.298, 2.453, 16.532], [2.975, 5.796, 15.575], [5.407, 4.374, 17.762], [5.397, 5.836, 11.179], [10.607, 8.249, 12.522], [3.816, 3.825, 14.481], [6.624, 7.613, 13.887], [4.29, 7.699, 14.225], [11.396, 6.099, 16.802], [5.442, 4.346, 20.61], [5.4, 1.992, 20.716], [1.291, 1.015, 16.134], [6.764, 9.715, 14.916], [9.897, 10.619, 13.344], [2.452, 8.128, 12.879]]}, "notes_on_the_results": {"known_limit": "Where our DFT code holds a lanthanide's 4f shell in the core, it uses pslibrary's PAW files with an added f projector. That projector was set by agreement with VASP, so a repeat in VASP isn't wholly independent. "}, "run_times": ["melt and quench of 2 cells with the learned potential PET-MAD, 64 runs (164 atoms): 1,977 to 4,476 s each on 4 vCPUs (AMD EPYC, Intel Xeon).", "r²SCAN relaxation in our DFT code, 128 runs (164 atoms): 141 to 1,120 s each on 16 vCPUs (AMD EPYC, Intel Xeon).", "HSE06 single point in our DFT code, 4 runs (164 atoms): 504 to 854 s each on 16 vCPUs (AMD EPYC, Intel Xeon)."]}